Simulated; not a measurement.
{"formula": "BaSnNb2O8", "space_group": "C2/m", "property": "lattice thermal conductivity", "of": {"temperature_K": 300}, "method": {"name": "harmonic phonons by finite displacements in r²SCAN", "program": "Our DFT code for the forces and phonopy 4.13 for the interpolation, with our own scripts for the force constants and sums", "known_error": "In our tests of r²SCAN, 11 of 136 crystals with a measured structure had an imaginary mode, and in 7 crystals whose lowest mode was at 20i to 73i cm⁻¹, VASP's lay within 9 cm⁻¹ of it."}, "notes": ["Wavevectors q are in the reciprocal axes of the conventional cell.", "The values leave out spin–orbit coupling.", "The remaining notes are on the crystal's structure and ground state.", "In a wide-gap oxide of Ti, V, Nb, Ta, Mo or W, the gap in r²SCAN is typically 0 to 15% below the measured edge of absorption, by our tests."], "caution": "Some of these results are doubtful; see the notes after them.", "values": {"conductivity_W_per_m_K": null}, "structure": {"cell": {"a": 8.953, "b": 5.999, "c": 7.74, "beta": 92.52}, "sites": [["Ba", "2a", 0, 0, 0], ["Sn", "2c", 0, 0, 0.5], ["Nb", "4i", 0.3717, 0, 0.7093], ["O", "4i", 0.2243, 0, 0.5373], ["O", "4i", 0.2998, 0, 0.9209], ["O", "8j", -0.0141, 0.2365, 0.6925]], "relaxed_in": "r²SCAN", "starting_structure": "a calculated one from the Open Quantum Materials Database"}, "ground_state": {"method": "r²SCAN", "program": "our DFT code", "energy_above_hull_meV_per_atom": 124, "magnetic_order": "none"}, "notes_on_the_results": {"notes": ["No conductivity was calculated, since the Boltzmann equation needs every phonon to be real.", "There are imaginary modes at 3 of the 6 wavevectors that were calculated. The lowest calculated mode is 43i cm⁻¹ at q = (1, 0, 1/2). It has 69% of its kinetic energy on Ba and 26% on O, and moves the atoms mostly along b. Ba moves furthest. So the crystal would distort at 0 K, unless zero-point motion prevents it. Heat can make such a structure stable, which harmonic phonons can't show."]}, "run_times": {"this_property": ["Our DFT code, r²SCAN single point, 27 runs (12 atoms, 64 k-points): 17 to 41 s each on 4 vCPUs (Intel Xeon), summing to 13 min.", "Our DFT code, r²SCAN single point, 74 runs (24 atoms, 32 k-points): 7 to 28 s each on 16 vCPUs, summing to 16 min.", "Our DFT code, r²SCAN DFPT permittivity and Born charges with their ground state (12 atoms, 48 k-points, further k-points of its own for the field's response): 11 s on 16 vCPUs (AMD EPYC).", "phonopy, phonon spectrum and thermal properties from given force constants (12 atoms): 4 s on 4 vCPUs (AMD EPYC).", "phonopy, phonon density of states from given force constants (12 atoms): 3 s on 4 vCPUs (AMD EPYC).", "Together these used 5.1 vCPU-hours."]}}